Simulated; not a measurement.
{"formula": "La8ZnBi5", "space_group": "I-4", "property": "Bader charges", "method": {"name": "r²SCAN+rVV10, with Bader's analysis of the density", "program": "our DFT code", "known_error": "In our tests on over 100 crystals, our DFT code's and VASP's mean charges of an element differed by 0.01 e in the median, and by about 0.3 e at most, in perchlorates, where our DFT code's match a calculation with all the electrons."}, "notes": ["A Bader charge is not an oxidation state: in a salt it's usually smaller, and in an alloy it also counts how the atoms share the space.", "Our own script averages the atoms' charges, and gives any maximum of the density on a bond between two like atoms of a non-metal or metalloid to those atoms.", "Electrons between the atoms, as in an electride, count as an atom's unless the density has a maximum there.", "The values leave out spin–orbit coupling."], "caution": "The crystal's structure or ground state is in some doubt; see the notes after the results.", "values": {"mean_charges_e": {"La": 1.25, "Zn": -1.71, "Bi": -1.67}, "mean_basin_volumes_Å3": {"La": 26.8, "Zn": 35.0, "Bi": 43.4}}, "structure": {"cell": {"a": 9.707, "c": 9.904}, "sites": [["La", "8g", 0.0719, 0.3074, 0.9484], ["La", "8g", 0.0728, 0.1782, 0.299], ["Zn", "2a", 0, 0, 0], ["Bi", "2c", 0, 0.5, 0.25], ["Bi", "8g", 0.1189, 0.2515, 0.6225]], "relaxed_in": "r²SCAN+rVV10", "starting_structure": "a calculated one from the Alexandria database"}, "ground_state": {"method": "r²SCAN+rVV10", "program": "our DFT code", "energy_above_hull_meV_per_atom": 47, "magnetic_order": "ferromagnetic", "kind_of_order_is_decided_in_this_method": false}, "notes_on_the_results": {"notes": ["The remaining notes are on the crystal's structure and ground state.", "The magnetic order is undecided, since the lowest states are too close to rank with confidence. DFT often gives a metal weak moments that the real one lacks, so this one's may not be real."]}, "run_times": {"this_property": ["Our DFT code, r²SCAN+rVV10 single point with Bader charges (14 atoms, 192 k-points, spin-polarised): 2.6 min on 16 vCPUs (AMD EPYC)."]}}